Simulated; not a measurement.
{"formula": "ScMn2Al10", "space_group": "Cmcm", "property": "magnetic ground state among collinear orders", "method": {"name": "r²SCAN", "program": "dft", "known_error": "On metals of V to Ni other than oxides and halides in our tests, it told rightly whether a magnet has a net moment or is an antiferromagnet in 82 of 96, made strong magnets' net moments 14% too large on average, and gave moments to 13 of 22 that have no magnetic order. Its competing phases and elements may have used any of our builds. Put on one zero, their energies agreed within 0.13 meV per atom in nine of ten, but about one magnetic run in fifty ended in another state."}, "notes": ["The moments are spins alone, and a site's is that within a sphere whose radius is about 0.4 of its atom's shortest bond.", "A label such as Al1 counts that element's sites, in the structure's order.", "Plain r²SCAN's moments in the antiferromagnetic metals that we tested were about right where the measured ones are large, but 1 to 2 μB too high where those are about 2 μB or less. Plain r²SCAN also gives moments, small or large, to many metals that have no magnetic order."], "caution": "Some of these results are doubtful; see the notes after them.", "values": {"magnetic_order": "antiferromagnetic", "kind_of_order_is_decided_in_this_method": true, "net_moment_μB_per_formula_unit": 0.0, "site_moments_μB": {"Mn": [2.29, -2.29], "Al1": [0.04, -0.04]}, "list_of_orders": [{"order": "the ground state's order (spins opposed in all of the Mn–Mn pairs at 4.45 Å and none at 5.08 Å)", "energy_meV_per_magnetic_atom": -24}, {"order": "parallel spins (1.8 μB on Mn)", "energy_meV_per_magnetic_atom": 0}, {"order": "spins opposed in 3/4 of the Mn–Mn pairs at 4.45 Å and none at 5.08 Å", "energy_meV_per_magnetic_atom": 2.4}, {"order": "spins opposed in 1/4 of the Mn–Mn pairs at 4.45 Å and none at 5.08 Å", "energy_meV_per_magnetic_atom": 24}]}, "structure": {"cell": {"a": 8.936, "b": 10.173, "c": 8.955}, "sites": [["Sc", "4c", 0, 0.1335, 0.25], ["Mn", "8d", 0.25, 0.25, 0], ["Al", "8e", 0.2291, 0, 0], ["Al", "8f", 0, 0.148, 0.5956], ["Al", "8f", 0, 0.373, 0.0407], ["Al", "8g", 0.1547, 0.6295, 0.25], ["Al", "8g", 0.2252, 0.3628, 0.25]], "relaxed_in": "r²SCAN", "starting_structure": "a calculated one from the Alexandria database"}, "ground_state": {"method": "r²SCAN", "program": "dft", "energy_above_hull_meV_per_atom": 34}, "notes_on_the_results": {"notes": ["By their coarse meshes of k-points, the list's energies can be several meV off.", "Spins are opposed in all of the Mn–Mn pairs at 4.47 Å and in none at 5.09 Å. The spins form alternating (101) layers, 3.2 Å apart.", "This is the lowest state found from 20 collinear starts. The list's distances and energies, per Mn, are from rougher runs with fewer k-points, on the structure relaxed from parallel spins. With the two compared states relaxed and with the full k-points, this state lies 36 meV per Mn below parallel spins. The list leaves out further states, from +33 up."]}}